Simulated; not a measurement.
{"formula": "Ce3AlC", "space_group": "Pm-3m", "property": "electric field gradients and quadrupole couplings", "method": {"name": "r²SCAN", "program": "dft", "known_error": "In our tests on 74 crystals, none a known magnet or with a U, 83 quadrupole couplings lay typically 10% from the measured ones, but small ones can be far off, and in four salts with nearly degenerate d orbitals Fe's Mössbauer splittings were mostly 1.6 to 3 times too large."}, "notes": ["The gradients are for atoms at rest. Vzz is the tensor's principal value of largest size, in 10²¹ V/m², and η its asymmetry.", "Nothing at Ce counts as a value, since the f shell may be partly filled, and this calculation can't be relied on for which of its orbitals are filled.", "Vzz at other sites: Al 0 by symmetry, C 0 by symmetry.", "Spin–orbit coupling is left out, which can move the gradients at and beside Ce. In our tests it moved some heavy elements' by next to nothing, and Bi's in Bi₂Se₃ by over half.", "The gradients are those of the magnetic state, whose order, uneven filling of the orbitals or slight distortion can give a site a gradient or an asymmetry that the structure's symmetry forbids.", "The remaining notes are on the crystal's structure and ground state.", "r²SCAN leaves the 4f electron of trivalent Ce at the Fermi level, which can make an insulator a metal. A partly filled 4f shell has several states in r²SCAN, and a calculation can end in one that is up to 0.1 eV per atom above the lowest.", "r²SCAN can give a metal moments that are too large, or that the real one lacks, and can choose the wrong order."], "caution": "Some of these results are doubtful; see the notes after them.", "structure": {"cell": {"a": 4.986}, "sites": [["Ce", "3c", 0, 0.5, 0.5], ["Al", "1a", 0, 0, 0], ["C", "1b", 0.5, 0.5, 0.5]], "relaxed_in": "r²SCAN", "starting_structure": "a calculated one from the Materials Project"}, "values": {"sites": null}, "ground_state": {"method": "r²SCAN", "program": "dft", "energy_above_hull_meV_per_atom": 0, "magnetic_order": "ferromagnetic"}, "notes_on_the_results": {"notes": ["At Ce, Vzz = −32.2 along ⟨100⟩ (towards a neighbouring C) and η = 0.", "At another element's site that isn't called unsure, a coarser mesh of k-points may change the gradient by up to a quarter, or by 0.04 × 10²¹ V/m² where it is small."]}, "run_times": {"this_property": ["r²SCAN single point with electric field gradients, 2 runs (5 atoms, spin-polarised): 56 s (1,458 k-points) and 1.9 min (3,456 k-points) on 4 vCPUs (AMD EPYC)."]}}